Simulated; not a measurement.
{"formula": "Ti2Pt2InSb", "space_group": "I-42d", "property": "Seebeck coefficient against doping and temperature", "of": {"carriers": "holes"}, "method": {"name": "Boltzmann equation at a constant relaxation time, on r²SCAN's bands with spin–orbit coupling", "program": "The DFT code and BoltzTraP2 26.3.1", "known_error": "In our tests on 18 doped crystals with gaps under 1 eV in r²SCAN, it missed 76 measured coefficients by 24 μV/K in the median, and nine in ten by under 100."}, "notes": ["BoltzTraP2 interpolated the bands from 91 k-points that symmetry leaves distinct, and misses further points near the edges by about 2 meV.", "Each mass is that of one parabolic band with as many holes and the same conductivity or Seebeck coefficient. Those are of the holes alone, and count the undoped crystal's own among them.", "The values without an axis are for grains of all orientations side by side.", "While one sign of carrier conducts, the coefficient depends on how the relaxation time changes with energy, and not on its length. The second set of values has scattering in proportion to the density of states, which in doped crystals missed measurements by more, nearly always falling short, and sometimes had the wrong sign.", "The highest power factor is sought among the dopings of 10¹⁷ to 10²¹ per cm³ that give the coefficient the carriers' own sign, and leave the Fermi level within 0.5 eV of the gap.", "Doping only moves the Fermi level in the static crystal's bands, which is crude at 10²¹ per cm³. Phonon drag and polarons are left out, and whether the crystal can be so doped or so heated isn't calculated.", "The remaining notes are on the crystal's structure and ground state.", "In an intermetallic compound, boride, carbide or silicide of a transition metal, the gap in r²SCAN can be too wide as well as too narrow.", "With spin–orbit coupling a gap in r²SCAN is usually too narrow, so it needn't be nearer the real one than the gap without."], "caution": "Some of these results are doubtful; see the notes after them.", "values": {"net_doping_per_cm3": [1e+18, 1e+19, 1e+20, 1e+21], "seebeck_coefficient_microvolt_per_K": {"300 K": [621, 424, 232, 79], "600 K": [685, 510, 314, 131], "900 K": [135, 424, 355, 165]}, "seebeck_coefficient_with_scattering_by_density_of_states_microvolt_per_K": {"300 K": [559, 362, 178, 40], "600 K": [628, 452, 257, 79], "900 K": [196, 403, 302, 114]}, "seebeck_coefficient_by_axis_microvolt_per_K": {"a": {"300 K": [623, 425, 233, 80], "600 K": [684, 512, 316, 133], "900 K": [95, 412, 358, 168]}, "c": {"300 K": [619, 421, 229, 77], "600 K": [688, 505, 309, 125], "900 K": [241, 453, 349, 157]}}, "conductivity_over_relaxation_time_1e18_per_ohm_m_s": {"300 K": [0.018, 0.18, 1.7, 15], "600 K": [0.015, 0.15, 1.5, 13], "900 K": [0.09, 0.15, 1.2, 10]}, "conductivity_over_relaxation_time_by_axis_1e18_per_ohm_m_s": {"a": {"300 K": [0.018, 0.18, 1.8, 16], "600 K": [0.016, 0.15, 1.5, 13], "900 K": [0.098, 0.16, 1.2, 11]}, "c": {"300 K": [0.017, 0.17, 1.7, 14], "600 K": [0.015, 0.14, 1.4, 12], "900 K": [0.073, 0.14, 1.1, 9.3]}}, "undoped_seebeck_coefficient_microvolt_per_K": {"600 K": 37, "900 K": 71}, "undoped_seebeck_coefficient_with_scattering_by_density_of_states_microvolt_per_K": {"600 K": 49, "900 K": 145}, "undoped_seebeck_coefficient_by_axis_microvolt_per_K": {"a": {"600 K": -27, "900 K": 30}, "c": {"600 K": 210, "900 K": 186}}, "undoped_conductivity_over_relaxation_time_1e18_per_ohm_m_s": {"600 K": 0.0034, "900 K": 0.088}, "undoped_conductivity_over_relaxation_time_by_axis_1e18_per_ohm_m_s": {"a": {"600 K": 0.0038, "900 K": 0.097}, "c": {"600 K": 0.0027, "900 K": 0.07}}, "undoped_carriers_of_each_sign_per_cm3": {"600 K": 1.2e+17, "900 K": 4.2e+18}, "fermi_level_below_the_valence_band_top_eV": {"300 K": [-0.12, -0.06, 0.01, 0.12], "600 K": [-0.3, -0.18, -0.06, 0.1], "900 K": [-0.39, -0.32, -0.15, 0.05]}, "conductivity_mass_in_electron_masses": {"300 K": [1.6, 1.6, 1.6, 1.8], "600 K": [1.9, 1.9, 1.9, 2.2], "900 K": [2.4, 2.4, 2.4, 2.7]}, "seebeck_mass_in_electron_masses": {"300 K": [2.7, 2.7, 2.7, 2.8], "600 K": [2.6, 2.6, 2.6, 2.5], "900 K": [2.5, 2.5, 2.5, 2.3]}, "highest_power_factor_over_relaxation_time_1e10_W_per_m_K2_s": {"300 K": 11, "600 K": 24, "900 K": 28}, "doping_at_that_power_factor_per_cm3": {"300 K": 3e+20, "600 K": 6e+20, "900 K": 8e+20}, "seebeck_coefficient_at_that_power_factor_microvolt_per_K": {"300 K": 141, "600 K": 168, "900 K": 184}, "gap_of_these_bands_eV": 0.82}, "structure": {"cell": {"a": 6.185, "c": 12.414}, "sites": [["Ti", "8c", 0, 0, 0.245], ["Pt", "8d", 0.2559, 0.25, 0.125], ["In", "4a", 0, 0, 0], ["Sb", "4b", 0, 0, 0.5]], "relaxed_in": "r²SCAN", "starting_structure": "a calculated one from the Open Quantum Materials Database"}, "ground_state": {"method": "r²SCAN", "program": "dft", "energy_above_hull_meV_per_atom": 0, "magnetic_order": "none"}, "notes_on_the_results": {"notes": ["The undoped crystal's own electrons and holes change the coefficient by 10 μV/K or more up to 10¹⁸ per cm³ at 600 K and up to 10¹⁹ at 900 K, and the second set's often at heavier doping and lower temperature too. Those values hang on the gap, and on giving electrons and holes the same relaxation time.", "The bands have a gap of 0.82 eV, against a gap of 0.92 eV without spin–orbit coupling.", "Within 0.3 eV of their top, the valence bands have maxima at Γ (one valley, shared by 2 bands).", "The undoped values hang on the gap, and the coefficient above all on the assumption that electrons and holes have the same relaxation time. At 300 K the gap is too wide for the sums to give them."]}, "run_times": {"this_property": ["r²SCAN+SOC single point with band energies, 3 runs (12 atoms, 75 k-points): from 25 s (bands at 22 k-points) to 36 s (bands at 36 k-points) on 16 vCPUs (AMD EPYC), summing to 97 s.", "BoltzTraP2, band interpolation and Boltzmann transport (12 atoms, 40 bands, 91 irreducible k-points): 11 s on 4 vCPUs (AMD EPYC).", "BoltzTraP2, band interpolation and search for valleys (12 atoms, 40 bands, 91 irreducible k-points): 5 s on 4 vCPUs (AMD EPYC).", "Together these used 27 vCPU-minutes."]}}